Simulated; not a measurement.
{"formula": "AlV3O9", "space_group": "C2/c", "property": "point defect", "of": {"defect": "O vacancy", "site": ["O", "8f", 0.1033, 0.3762, 0.9076]}, "method": {"name": "r²SCAN supercell at one k-point, searched from several starting structures in PBEsol, corrected for its size, and set against HSE06's band edges", "program": "VASP 6.6.1, with our DFT code for the band edges and the permittivity, and pydefect 0.10.1 for the correction", "known_error": "Seven anion vacancies' levels were 0.6 eV from measured ones on average; formation energies were 0.5 eV off for Schottky and Frenkel pairs, nearly all in halides, and a like calculation of neutral oxygen vacancies was 0.8 eV off."}, "notes": ["Charges from +2 to −2 were calculated, in a supercell of 78 atoms whose images lie 9.8 Å apart. There, at one mean-value k-point, away from Γ, VASP relaxed 19 defect structures with PBEsol, and then, with r²SCAN, the best at each charge that the defect held. A relaxation stops, often at its first step in the second functional, once it is predicted to gain under 4 meV more in the first or 8 meV in the second, and that gain is counted. One that runs out of steps may have up to 50 meV left. The size correction (after Kumagai and Oba) uses a static permittivity of 8.2 to 9.3 by axis. Of two sites it is on the one that is lowest at a charge of +2, by 1.73 eV in PBEsol. Its other charges were started only there, and on another site its levels may differ. Of the five sites that O has, only three were calculated.", "The remaining notes are on the crystal's structure and ground state.", "In our tests on thirteen oxides of pentavalent V, the gap in r²SCAN was from 13% narrower than the measured one to 30% wider, and more often wider."], "caution": "Some of these results are doubtful; see the notes after them.", "values": {"stable_charges": null, "transition_levels": null, "formation_energy_with_fermi_level_at_valence_band_top_eV": null, "formation_energy_with_fermi_level_in_mid_gap_eV": null}, "structure": {"cell": {"a": 13.834, "b": 6.854, "c": 9.838, "beta": 125.85}, "sites": [["Al", "4c", 0.25, 0.25, 0], ["V", "4e", 0, 0.4858, 0.25], ["V", "8f", 0.1248, 0.1031, 0.1823], ["O", "4a", 0, 0, 0], ["O", "8f", 0.0734, 0.3337, 0.1939], ["O", "8f", 0.1033, 0.3762, 0.9076], ["O", "8f", 0.1693, 0.0355, 0.8476], ["O", "8f", 0.2333, 0.1294, 0.1586]], "relaxed_in": "r²SCAN", "starting_structure": "a calculated one from the Alexandria database"}, "ground_state": {"method": "r²SCAN", "program": "our DFT code", "energy_above_hull_meV_per_atom": 7, "magnetic_order": "none"}, "notes_on_the_results": {"notes": ["The band edges are HSE06's, by our DFT code, 3.9 eV apart. Aligned by the mean electrostatic potential, HSE06's valence-band top lies 0.72 eV below r²SCAN's, and its conduction-band bottom 0.48 eV above r²SCAN's, whose gap is 2.70 eV with the supercell's settings. Unless it is said below, a deep level stays put while those edges move, so its depth changes by that edge's shift.", "The defect's levels aren't settled, since at a charge of −1 the whole cell rearranged. Started from the same rearrangement, the perfect supercell gains nothing that matters in PBEsol, so the rearrangement is the defect's own, and reaches too far for this cell.", "The study goes on without counting those runs of the defect, so none of the numbers below is settled. That leaves no calculated state at a charge of −1, though one there may be stable. It may lie far lower, so any formation energy below may be far too high, and any charge beyond those that were calculated is a guess. As the Fermi level rises through the gap, the defect's charge goes from +2 to +1, then 0. (+2/+1) lies 2.53 eV above the valence-band top and 1.37 eV below the conduction-band bottom. (+1/0) lies 3.70 eV above the valence-band top and 0.19 eV below the conduction-band bottom. But one of the defect's orbitals is on the border between those that move with their band edge and those that don't, which leaves its donor level and its acceptor level unsettled.", "At a charge of +2, one O atom nearby moves 2.4 Å, into the empty site (so that the vacancy is then on that atom's site), and then has 1 V at 1.66 Å and 1 Al at 1.92 Å, while one other O atom moves 1.2 Å. At a charge of +1, with one unpaired electron and 53% of the atoms' spin on one V, one O atom nearby moves 2.5 Å, into the empty site (so that the vacancy is then on that atom's site), and then has 1 V at 1.68 Å and 1 Al at 1.86 Å. At a charge of 0, with two unpaired electrons and 56% of the atoms' spin on one V, its nearest V (at first 1.66 Å away) moves about 0.15 Å outwards, and its nearest Al (at first 1.88 Å away) moves about 0.25 Å outwards.", "Formation energy, not settled: 0.61 eV with the Fermi level in mid-gap (−3.29 eV at the valence-band top and 2.94 eV at the conduction-band bottom), under the conditions of growth that favour the defect most, with a chemical potential, counted from the element at 0 K, of −1.40 eV for O, in equilibrium with solid V₂O₅ from our own calculations and solid V₆O₁₃ from the Materials Project. Under the conditions that favour it least, it costs 0.30 eV more. Where the energy is below zero, the defect would form until it had moved the Fermi level. These energies put the crystal 7 meV per atom above its competing phases of other formulas, which is within the functional's error, so it is taken as level with them, which narrows the chemical potentials' range or fixes them.", "At a charge of +1 the defect can capture a hole from the valence-band top, which frees 2.53 eV. Its luminescence isn't settled, since its levels aren't, so these numbers are only for information. The atoms then move, by 1.4 amu^½ Å in mass-weighted distance, and give 0.69 eV to phonons, so the emission peaks at 1.84 eV. Of that relaxation, 0.31 eV is the correction for the cell's size, mostly for the ions' polarisation beyond it. The motion and its forces are only those within the cell. By the forces that set off that motion, the phonons' mean energy is 103 meV, and so the Huang–Rhys factor is 6.7. That makes the band 0.63 eV wide at half its height in the cold, and 0.64 eV at 300 K. The two states' parabolas cross 1.2 eV up, which is the classical barrier to capture without light. Any error in HSE06's gap passes into these energies.", "At a charge of −1 at least one starting structure didn't settle, or rearranged the whole cell, and is left out. It didn't settle on every site, so a lower one may have been missed. (+1/0) lies inside r²SCAN's own conduction band, and is in the gap only if it really stays put while that edge moves to HSE06's.", "Each charge's spin was chosen at a k-point that splits degenerate levels, and in PBEsol unless another came close there, so a higher one may be the true one. At a charge of +2 and +1 the vacancy has moved from the site that is named to a neighbouring one, which may be of another kind. Only the nearest neighbours are listed, so longer bonds may be left out."]}, "run_times": {"this_property": ["Our DFT code, r²SCAN single point (26 atoms, 30 k-points): 6 s on 4 vCPUs (AMD EPYC 9R45).", "Our DFT code, HSE06 single point with band energies (26 atoms, 30 k-points, bands at 2 k-points): 2.6 min on 16 vCPUs (AMD EPYC).", "Our DFT code, r²SCAN single point with band energies (26 atoms, 60 k-points, bands at 4 k-points): 9 s on 16 vCPUs (AMD EPYC).", "Our DFT code, r²SCAN DFPT Γ-point phonons, permittivity and Born charges with their ground state (26 atoms, 45 k-points, further k-points of its own for the field's response): 61 s on 16 vCPUs (AMD EPYC).", "pydefect, finite-size charge corrections, 19 runs: 2 to 3 s each on 4 vCPUs, summing to 47 s.", "Its runs, timed or not, include those on the perfect crystal, and any on an element, but not those behind its hull of competing phases."]}}